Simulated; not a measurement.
{"formula": "Ra2GdCu2CoO7", "space_group": "Pmmm", "property": "refractive index and optical absorption", "method": {"name": "r²SCAN+U by independent particles, moved to HSE06's gap, without excitons, local fields, phonons or spin–orbit coupling", "program": "dft", "known_error": "We have no test on magnets, and in our tests on 54 other crystals with direct gaps over 1.2 eV, it missed the refractive index measured below the gap by 3% on average."}, "notes": ["Spin–orbit coupling, which is left out, may change the gap and this spectrum.", "HSE06 can hold up moments and open a false gap in a compound that is really a metal, as many with one d electron or a mixed valence are.", "The onsets share the error of HSE06's gap. In our tests on 44 magnetic insulators of 3d metals, HSE06 missed the measured gap, mostly an edge of absorption, by 0.7 eV on average, and was usually too wide.", "The remaining notes are on the crystal's structure and ground state.", "Nearly all the compounds of Ra from which the hull is built are copies of like elements' compounds, so a missing competing phase is likelier than usual.", "r²SCAN binds monovalent Cu in oxides too weakly against divalent Cu and the metal, by about 0.1 eV for each Cu atom in our test against measurement. So it makes Cu₂O unstable against CuO and Cu, though the real one is stable.", "r²SCAN+U can choose the wrong magnetic order, or give one to a crystal that really has none."], "caution": "Some of these results are doubtful; see the notes after them.", "values": {"refractive_index_at_long_wavelengths": 2.49, "electronic_permittivity": 6.18, "refractive_index_at_589_nm": 3.1, "refractive_index_at_589_nm_by_polarisation": {"along a": 3.15, "along b": 3.52, "along c": 2.55}, "birefringence_at_long_wavelengths": 0.419, "birefringence_at_589_nm": 0.967, "abbe_number": null, "onset_of_direct_absorption_at_1_per_μm_eV": 2.26, "onset_above_band_gap_eV": 0.59, "onset_of_direct_absorption_at_10_per_μm_eV": 2.43, "direct_absorption_at_589_nm_per_μm": 0.11, "efficiency_of_an_ideal_solar_cell_0.5_μm_thick_by_direct_absorption_percent": 13.1}, "structure": {"cell": {"a": 3.898, "b": 3.892, "c": 12.103}, "sites": [["Ra", "2q", 0, 0, 0.3133], ["Gd", "1a", 0, 0, 0], ["Cu", "2t", 0.5, 0.5, 0.1325], ["Co", "1h", 0.5, 0.5, 0.5], ["O", "1d", 0.5, 0, 0.5], ["O", "2r", 0, 0.5, 0.1209], ["O", "2s", 0.5, 0, 0.1199], ["O", "2t", 0.5, 0.5, 0.3517]], "relaxed_in": "r²SCAN+U (U = 2.3 eV on Co)", "starting_structure": "a guess, made by putting other elements into another crystal's structure, with its cell estimated from like compounds, by learned potentials and a fit to DFT's volumes"}, "ground_state": {"method": "r²SCAN+U", "program": "dft", "energy_above_hull_meV_per_atom": 26, "magnetic_order": "antiferromagnetic"}, "notes_on_the_results": {"notes": ["Every transition is moved up by 1.21 eV, which makes the least direct gap 1.67 eV, as in HSE06. That is also its band gap.", "The transition across r²SCAN+U's least direct gap is forbidden or nearly so: its Kane energy 2|p|²/m is under 0.01 eV. No transition at that point up to 3.0 eV higher has a mean Kane energy of 1 eV.", "Direct absorption that is under 1 per μm, but can still matter in a thick piece, begins at the least direct gap of 1.67 eV.", "Some polarisation reaches 1 per μm at 2.23 eV, and at 2.35 eV all of them do, a spread of 0.12 eV. By axis, it is first reached at 2.34 eV along a, 2.26 eV along b and 2.23 eV along c.", "Up to 9 eV, the mean ε₂, smoothed by 0.1 eV, has peaks of 13 at 2.6 eV and 3.5 at 5.5 eV.", "Light of 589 nm lies above the direct gap, so the index there is the real part of a complex one, which we haven't tested and which can change fast with the wavelength. The mean index rises by 0.2876 from 656 to 486 nm, for an Abbe number of 7.3, which doesn't count, since the crystal absorbs at or near those wavelengths.", "Sunlight (AM1.5G) offers 23.4 mA/cm² above the band gap of 1.67 eV, of which a film 500 nm thick on a mirror, with no reflection at its front, absorbs 10.6. With only the radiative loss of a perfect absorber with that gap, a film's efficiency would be 13.1%. That is as uncertain as the absorption near the edge.", "The shift exceeds the gap that it corrects, so the strength of the absorption near the edge is uncertain. Where that absorption is strong, the index is uncertain too, even at long wavelengths. In a magnet one shift for all transitions is crude, and those within an ion's own shell, which colour many such crystals, are missing. Its magnetic order, with its orbitals, has less symmetry than the given structure, and so adds to any difference between polarisations. Domains, or warmth, would average that part out. r²SCAN+U misplaces the f levels of Gd, so the transitions from or to them are unreliable.", "The order of its spins splits polarisations that the given structure makes alike, so the spread of the onsets is unsure, and the birefringence may owe something to that order.", "The remaining notes are on the crystal's structure and ground state.", "The crystal has moments on Cu, which has no U, and in our tests on such compounds the gap in r²SCAN+U was typically a third of HSE06's."]}, "run_times": {"this_property": ["HSE06 single point with band energies (26 atoms, 9 k-points, bands at 3 k-points, spin-polarised): 2.7 min on 32 vCPUs (Intel Xeon).", "r²SCAN+U single point with independent-particle optics, with its SCF unconverged, 2 runs (26 atoms, 243 k-points, spin-polarised): 46 min (1 k-point for the optics, 85 empty bands) and 50 min (133 empty bands) on 16 vCPUs (Intel Xeon).", "r²SCAN+U single point with independent-particle optics, 2 runs (26 atoms, 243 k-points, spin-polarised): 21 min (1 k-point for the optics, 85 empty bands) and 3.5 h (133 empty bands, k·p interpolation between the k-points) on 16 vCPUs (Intel Xeon).", "Together these used 88 vCPU-hours."]}}